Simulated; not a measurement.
{"formula": "Zr2Ni2Sn", "space_group": "P4/mbm", "property": "plasma frequency and Fermi velocity", "method": {"name": "r²SCAN", "program": "The DFT code and BoltzTraP2 26.3.1", "known_error": "In our tests on 28 metals, its plasma frequencies missed the measured ones by 13% in the median and were mostly too high, most of all in the magnets Fe and FeSn, at 1.7 and 2.6 times the measured."}, "notes": ["BoltzTraP2 interpolated the bands from 130 irreducible k-points. The sums over the Fermi surface are at 300 K, without spin–orbit coupling. The plasma frequency is Drude's, unscreened. All electrons are taken to have one mean free path λ, which isn't calculated. Correlations that make electrons heavier are left out.", "The remaining notes are on the crystal's structure and ground state.", "A real form can lie above another if it is made at high pressure or temperature. DFT can also misrank two forms, as r²SCAN puts rutile above anatase, and hcp Co above bcc."], "values": {"plasma_frequency_eV": 3.67, "rms_fermi_velocity_1e5_m_per_s": 4.39, "resistivity_times_mean_free_path_1e-16_ohm_m2": 16.7, "lowest_plasma_frequency_eV": 2.43, "highest_plasma_frequency_eV": 5.34, "resistivity_times_mean_free_path_along_best_axis_1e-16_ohm_m2": 8.06, "resistivity_times_mean_free_path_along_worst_axis_1e-16_ohm_m2": 36.1}, "structure": {"cell": {"a": 7.076, "c": 3.411}, "sites": [["Zr", "4g", 0.1693, 0.6693, 0], ["Ni", "4h", 0.3752, 0.8752, 0.5], ["Sn", "2b", 0, 0, 0.5]], "relaxed_in": "r²SCAN", "starting_structure": "a measured one from the Crystallography Open Database"}, "ground_state": {"method": "r²SCAN", "program": "dft", "energy_above_hull_meV_per_atom": 46, "magnetic_order": "none"}, "notes_on_the_results": {"notes": ["The plasma frequency is 2.43 eV in the ab plane and 5.34 along c, with a root mean square of 3.67.", "The resistivity times λ is 36.1 × 10⁻¹⁶ Ω m² in the ab plane and 8.06 along c, with a harmonic mean of 16.7.", "The remaining notes are on the crystal's structure and ground state.", "Another structure of this formula, one from the Materials Project in space group P4_2/mnm, lies 9 meV per atom below the crystal."]}, "run_times": {"this_property": ["r²SCAN single point with band energies (10 atoms, 252 k-points, bands at 60 k-points): 17 s on 4 vCPUs (AMD EPYC).", "r²SCAN single point with band energies, 2 runs (10 atoms, 252 k-points): 9 s (bands at 130 k-points) and 13 s (bands at 320 k-points) on 16 vCPUs (AMD EPYC).", "BoltzTraP2, band interpolation and Boltzmann transport, 2 runs (10 atoms, 7 bands): 3 s (130 irreducible k-points) and 4 s (60 irreducible k-points) on 4 vCPUs (Intel Xeon).", "Together these used 7.5 vCPU-minutes."]}}